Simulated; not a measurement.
{"formula": "CaAg(SeO3)2", "space_group": "C2/c", "property": "band gap and magnetic moments under pressure", "method": {"name": "r²SCAN, from cells of slightly less and more volume with the shape and atoms relaxed, at 0 K", "program": "dft", "known_error": "In our tests of r²SCAN on nine mostly stiff crystals without moments, the gap's dE/d ln V was on average 1.0 eV from the measured one and its dE/dP 7 meV per GPa, though a soft crystal's error per GPa can be many times that, and those tests say nothing of a magnet's slopes."}, "notes": ["The remaining notes are on the crystal's structure and ground state.", "r²SCAN can choose the wrong magnetic order, or give one to a crystal that really has none."], "caution": "Some of these results are doubtful; see the notes after them.", "structure": {"cell": {"a": 7.729, "b": 5.315, "c": 14.803, "beta": 91.59}, "sites": [["Ag", "4a", 0, 0, 0], ["Ca", "4e", 0, 0.0668, 0.25], ["Se", "8f", 0.1369, 0.4994, 0.1076], ["O", "8f", 0.0324, 0.2179, 0.621], ["O", "8f", 0.038, 0.2958, 0.4035], ["O", "8f", 0.202, 0.4295, 0.2128]], "relaxed_in": "r²SCAN", "starting_structure": "a calculated one from the Open Quantum Materials Database"}, "values": {"gap_slope_with_pressure_meV_per_GPa": 4.9, "gap_slope_with_log_volume_eV": -0.23, "least_direct_gap_slope_with_log_volume_eV": -0.31, "log_moment_slope_with_log_volume": -0.08, "hydrostatic_bulk_modulus_GPa": 47.2}, "ground_state": {"method": "r²SCAN", "program": "dft", "energy_above_hull_meV_per_atom": 64, "band_gap_eV": 0.9, "magnetic_order": "antiferromagnetic"}, "notes_on_the_results": {"notes": ["With 2% less and more volume (steps of 0.02 in ln V), and the shape and atoms relaxed, in the same magnetic order, the pressure changes by +1.00 and −0.89 GPa, which is a bulk modulus of 47.2 GPa. Each 1% of volume changes a by 0.64%, b by 0.17% and c by 0.20%, and the angles too.", "The r²SCAN gap changes by +4 meV when squeezed and by −5 meV when stretched, so dE/d ln V is −0.23 eV and dE/dP is 4.9 meV per GPa.", "The least direct gap changes by +6 meV when squeezed and by −6 meV when stretched, so its dE/d ln V is −0.31 eV and its dE/dP is 6.5 meV per GPa.", "The integral of the spin density's size, which is 0.11 μB per atom, changes by +0.13% when squeezed and by −0.17% when stretched, so d ln m/d ln V is −0.08.", "A slope of under 1 eV in the volume is within the method's error, so even its sign is unsure.", "The remaining notes are on the crystal's structure and ground state.", "Without a U, the gap in r²SCAN of a compound with moments on an open d shell can be several times too narrow."]}, "run_times": {"this_property": ["r²SCAN relaxation in a fixed cell, 9 runs (40 atoms, 64 k-points, spin-polarised): from 94 s (2 steps) to 3.8 min (5 steps) on 16 vCPUs (AMD EPYC), summing to 26 min.", "r²SCAN single point with band energies, 3 runs (40 atoms, 64 k-points, spin-polarised): from 76 s (bands at 43 k-points) to 95 s (bands at 55 k-points) on 16 vCPUs (AMD EPYC), summing to 4.3 min.", "Together these used 8.0 vCPU-hours."]}}